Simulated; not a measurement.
{"formula": "Be3Mn4Ge3O12Se", "space_group": "P-43n", "property": "refractive index and optical absorption", "method": {"name": "r²SCAN+U by independent particles, moved to HSE06's gap, without excitons, local fields, phonons or spin–orbit coupling", "program": "dft", "known_error": "We have no test on magnets, and in our tests on 54 other crystals with direct gaps over 1.2 eV, it missed the refractive index measured below the gap by 3% on average."}, "notes": ["In a magnet one shift for all transitions is crude, and those within an ion's own shell, which colour many such crystals, are missing. Its magnetic order, with its orbitals, has less symmetry than the given structure, and so adds to any difference between polarisations. Domains, or warmth, would average that part out.", "The onsets share the error of HSE06's gap. In our tests on eight chalcogenides of divalent manganese, HSE06 missed the measured gap by 0.3 eV on average, and was about 1 eV too narrow in the one oxide.", "The remaining notes are on the crystal's structure and ground state.", "In our tests on oxides, the gap in r²SCAN with a U missed measured ones by 0.5 eV on average, and was about as often too wide as too narrow.", "r²SCAN+U can choose the wrong magnetic order, or give one to a crystal that really has none."], "caution": "Some of these results are doubtful; see the notes after them.", "values": {"refractive_index_at_long_wavelengths": 1.79, "electronic_permittivity": 3.21, "refractive_index_at_589_nm": 1.82, "abbe_number": 32, "onset_of_direct_absorption_at_1_per_μm_eV": 4.03, "onset_above_band_gap_eV": 0.14, "onset_of_direct_absorption_at_10_per_μm_eV": 5.54, "direct_absorption_at_589_nm_per_μm": 0, "efficiency_of_an_ideal_solar_cell_0.5_μm_thick_by_direct_absorption_percent": 0.0}, "structure": {"cell": {"a": 8.516}, "sites": [["Be", "6c", 0.25, 0.5, 0], ["Mn", "8e", 0.1738, 0.1738, 0.1738], ["Ge", "6d", 0.25, 0, 0.5], ["O", "24i", 0.0882, 0.3533, 0.6361], ["Se", "2a", 0, 0, 0]], "relaxed_in": "r²SCAN+U (U = 1.7 eV on Mn)", "starting_structure": "a calculated one from the Materials Project"}, "ground_state": {"method": "r²SCAN+U", "program": "dft", "energy_above_hull_meV_per_atom": 0, "magnetic_order": "antiferromagnetic"}, "notes_on_the_results": {"notes": ["Every transition is moved up by 0.83 eV, which makes the least direct gap 3.93 eV, as in HSE06. The band gap in HSE06 is 3.89 eV, and without phonons nothing is absorbed between the two.", "The transition across r²SCAN+U's least direct gap, at Γ, is weak: its Kane energy 2|p|²/m is 0.97 eV, as a mean over polarisations. That is summed over the 2 transitions within about 0.03 eV of the lowest. The first transition at that point whose mean Kane energy is 1 eV or more lies 2.17 eV higher.", "Some polarisation reaches 1 per μm at 3.97 eV, and at 4.15 eV all of them do, a spread of 0.18 eV.", "Up to 11 eV, the mean ε₂, smoothed by 0.1 eV, has a peak of 2.3 at 6.1 eV.", "The order of its spins splits polarisations that the given structure makes alike, so the spread of the onsets is unsure, and the birefringence may owe something to that order."]}, "run_times": {"this_property": ["HSE06 single point with band energies (46 atoms, 3×3×3 k-mesh, bands at 5 k-points, spin-polarised): 99 s on 32 vCPUs (AMD EPYC).", "r²SCAN+U single point with independent-particle optics (46 atoms, 54 k-points, 370 bands, k·p interpolation between the k-points, spin-polarised): 5.6 min on 16 vCPUs (Intel Xeon).", "r²SCAN+U single point with independent-particle optics (46 atoms, 54 k-points, 1 k-point for the optics, 111 empty bands, spin-polarised): 3.5 min on 16 vCPUs (Intel Xeon).", "Together these used 3.3 vCPU-hours."]}}